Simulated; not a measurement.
{"material": "amorphous SiO₂/largely crystalline HfO₂ with an oxide layer of 50% Mg and 50% Sr", "family": "dipole layers between amorphous silica and largely crystalline hafnia", "design": {"dopant": "Mg", "codopant": "Sr", "share": 50}, "added_cations_1e14_per_cm2": {"Mg": 3.63, "Sr": 3.63}, "method": "Learned potentials made this structure. NEP89 quenched the two films, and PET-MAD relaxed them, and then, with every mass set to 25 u, melted the middle of the stack at 5000 K, held it at 3200 K for 4.5 ps, cooled it to 1400 K in 9 ps and then to 100 K, and relaxed it. r²SCAN at 500 eV (PAW, Γ point, dipole correction) then relaxed it for up to 12 steps, towards 0.12 eV/Å. Atoms tagged 0 stayed where the potentials put them, and those tagged 2 moved as one body. The undoped stacks' and crystalline oxides' values were calculated beforehand in the DFT code, with the same PAW files. A threshold shift is the vacuum step of a blank, which is the same stack with a layer of HfO₂, less this stack's.", "check_against_measurements": "This method missed its check: for six elements, differences between mean shifts were 0.32 V off, where 0.25 was allowed and predicting no change gives 0.44. That supports a large change's direction, and not its size. The other quantities are unchecked. Measured with Sr alone, in other stacks: the most negative of five caps of unknown dose (Kirsch et al., Applied Physics Letters, 2008), whose shifts were 0.25 to 0.6 V in size (Sivasubramani et al., VLSI Symposium 2007).", "limits": "There is no silicon channel, gate metal or fixed charge, and the layer was put at the interface by hand. The potentials have no explicit long-range electrostatics. PET-MAD's energies favour large dipoles more than r²SCAN's do, so it probably exaggerates differences between layers. The slab's free faces can set its gap. The melt's height is fixed by an assumed volume for each oxide, which the added thickness mostly repeats.", "note": "This is one small glass. Its step scatters from glass to glass by 0.6 to 1.2 V, depending on the layer, so only the mean of many is a prediction. A state's shares are as the DFT code divides it among the atoms, and another division would give other shares.", "zero_of_the_shifts": "The blank only adds HfO₂ to HfO₂, which should shift nothing, yet its vacuum step lies 0.26 ± 0.05 V from that of the stack with no layer, for an unknown cause. So the zero of these shifts is unsure by about that much, and those from the blank were mostly more negative than the measured ones.", "threshold_shift_of_all_cells_V": {"mean": -0.717, "standard_error": 0.08, "cells": 128, "mean_from_the_stack_with_no_layer": -0.452}, "r2SCAN": {"vacuum_step_hafnia_less_silica_eV": -1.736, "slab_gap_eV": 3.835, "highest_filled_state_shares": {"O": 0.95, "Si": 0.04, "Hf": 0.0, "Mg": 0.01, "Sr": 0.0}, "lowest_empty_state_shares": {"O": 0.39, "Si": 0.0, "Hf": 0.61, "Mg": 0.0, "Sr": 0.0}, "threshold_shift_V": 0.446, "largest_force_left_eV_per_angstrom": 0.064, "dopants": {"Mg": {"effective_coordination_number": 4.06, "oxygen_bond_angstrom": 2.043, "share_of_its_oxygens_on_Si": 0.71, "share_of_its_oxygens_on_Hf": 0.43}, "Sr": {"effective_coordination_number": 4.52, "oxygen_bond_angstrom": 2.521, "share_of_its_oxygens_on_Si": 0.76, "share_of_its_oxygens_on_Hf": 0.29}}, "Si_O_Si_bridges": 42, "oxygens_on_one_Si": 13, "O_O_bonds": 0}, "structure_from_the_learned_potentials": {"cell_angstrom": [10.5, 10.5, 28.0], "elements": "O O O Si O Si Si Si Si O O O Si O O Si O O Si O Si O O Si O Si O Si O Si O O O O O Si O O Si O Si O O O O O O Si O O O O O O O Si O Si Si Si Si O Si O O O O O Si O O O O Hf O Hf Hf O O O O O O O O O Hf Hf O O O Hf O Hf O O O O Hf O Hf O O O Hf O Hf Hf O O O O Hf Hf Hf O Hf Hf O Hf O O O Hf Hf Hf O O O Hf O Hf O O O O O O O O Hf O O O O O O O O Mg Sr Sr O Mg O Mg Sr O Sr Mg", "tags": "1010011110010111110000110000100011111101010100100001000111101011010101002212212212222111212111222221221121112122122111121111221212211121211112221111111111111111", "positions_angstrom": [[9.832, 7.569, 12.392], [8.64, 5.703, 7.354], [1.991, 9.786, 9.036], [5.654, 4.928, 6.544], [6.681, 10.021, 8.654], [6.151, 1.039, 8.95], [0.042, 6.159, 12.718], [2.162, 9.207, 13.66], [1.245, 4.597, 8.934], [6.353, 4.644, 7.991], [8.553, 8.902, 7.236], [10.436, 3.766, 9.352], [1.719, 0.686, 8.335], [8.488, 2.964, 11.771], [4.935, 6.75, 10.82], [7.584, 1.59, 11.509], [4.87, 1.409, 9.895], [0.478, 2.846, 11.615], [2.967, 1.622, 5.766], [2.766, 3.223, 5.455], [8.082, 9.222, 8.733], [2.188, 3.916, 7.824], [7.079, 7.87, 9.518], [1.897, 2.755, 10.81], [8.873, 7.211, 5.207], [7.969, 4.474, 8.201], [9.904, 9.843, 5.195], [2.728, 4.519, 6.409], [2.835, 0.065, 14.315], [0.227, 0.651, 5.736], [0.451, 7.987, 6.577], [4.494, 1.259, 5.273], [6.052, 1.858, 12.175], [9.317, 9.404, 9.71], [8.229, 4.436, 9.794], [2.837, 8.412, 9.154], [1.653, 1.738, 9.574], [5.944, 7.437, 13.696], [8.563, 2.838, 5.813], [5.08, 3.988, 11.109], [8.208, 5.837, 5.784], [7.392, 1.597, 9.882], [2.876, 1.287, 7.36], [3.199, 2.282, 11.672], [8.455, 3.114, 7.427], [5.592, 3.574, 5.679], [9.809, 5.163, 11.655], [9.53, 8.482, 6.023], [0.432, 0.506, 7.352], [6.58, 5.996, 5.736], [1.726, 0.815, 5.074], [2.063, 7.673, 10.36], [4.114, 5.325, 6.67], [0.811, 6.047, 8.363], [7.326, 1.817, 5.398], [5.602, 8.1, 10.214], [1.679, 6.112, 12.733], [4.258, 10.287, 15.095], [5.127, 8.664, 13.02], [1.43, 6.865, 7.111], [4.796, 2.445, 11.181], [1.761, 5.754, 5.96], [9.588, 3.801, 10.796], [2.174, 4.382, 10.308], [8.563, 4.352, 5.128], [3.496, 8.468, 12.926], [5.712, 1.647, 7.512], [4.406, 8.778, 9.329], [5.797, 2.002, 5.941], [5.828, 9.034, 11.59], [2.737, 7.598, 7.741], [9.898, 2.016, 5.432], [8.229, 3.061, 21.113], [9.703, 10.06, 22.497], [3.804, 9.781, 18.252], [9.705, 3.06, 22.497], [1.866, 8.31, 21.394], [6.522, 8.301, 19.214], [0.499, 4.808, 22.865], [2.979, 6.56, 21.11], [9.848, 1.658, 18.288], [5.7, 6.562, 20.916], [8.558, 1.311, 22.926], [3.307, 4.81, 22.924], [8.227, 6.563, 21.113], [4.451, 1.117, 15.992], [6.104, 3.068, 18.758], [2.632, 8.418, 17.075], [0.498, 8.311, 22.868], [8.745, 7.315, 15.877], [5.699, 10.06, 20.916], [5.632, 10.211, 18.828], [0.974, 9.72, 12.704], [0.32, 6.574, 18.764], [0.452, 3.059, 20.909], [5.747, 1.31, 22.872], [2.981, 3.06, 21.109], [8.558, 8.312, 22.926], [4.453, 3.059, 22.5], [4.617, 1.647, 18.741], [7.116, 1.311, 21.401], [3.306, 1.311, 22.923], [3.633, 5.583, 15.543], [6.821, 9.99, 17.196], [7.118, 4.811, 21.399], [9.165, 7.592, 18.889], [5.612, 6.379, 18.786], [0.395, 10.266, 18.742], [0.45, 10.059, 20.91], [6.94, 4.853, 19.316], [0.45, 6.561, 20.911], [8.559, 4.813, 22.925], [7.973, 8.204, 17.483], [7.114, 8.312, 21.403], [1.868, 4.808, 21.394], [1.768, 1.23, 19.242], [3.0, 5.11, 17.374], [3.036, 1.235, 17.634], [9.662, 5.14, 17.819], [4.45, 10.06, 22.5], [1.401, 8.398, 19.027], [4.698, 4.49, 18.202], [1.542, 4.862, 19.064], [8.964, 5.256, 15.745], [1.867, 1.31, 21.393], [9.703, 6.561, 22.497], [1.615, 10.266, 17.084], [5.747, 4.809, 22.87], [2.189, 3.119, 17.145], [4.45, 6.559, 22.5], [5.702, 3.059, 20.915], [8.254, 1.016, 17.103], [10.304, 5.646, 14.284], [8.434, 0.921, 15.179], [3.305, 8.31, 22.922], [4.18, 8.877, 15.879], [0.498, 1.311, 22.865], [7.071, 1.234, 19.275], [1.47, 6.576, 16.966], [7.036, 2.669, 17.057], [0.245, 3.391, 17.872], [2.978, 10.06, 21.11], [8.227, 10.061, 21.113], [5.746, 8.31, 22.875], [1.764, 8.261, 14.943], [8.356, 0.456, 12.307], [5.425, 10.035, 13.955], [10.0, 3.415, 16.04], [7.215, 4.854, 14.917], [5.676, 6.247, 15.275], [10.288, 1.463, 13.566], [6.401, 2.418, 14.716], [3.76, 6.928, 18.15], [3.047, 6.22, 11.277], [6.447, 6.775, 17.056], [1.864, 6.312, 14.744], [8.276, 8.961, 13.72], [9.358, 9.788, 17.538], [6.83, 5.468, 11.522], [0.24, 8.762, 10.995]]}, "structure_after_r2SCAN": {"cell_angstrom": [10.5, 10.5, 28.0], "elements": "O O O Si O Si Si Si Si O O O Si O O Si O O Si O Si O O Si O Si O Si O Si O O O O O Si O O Si O Si O O O O O O Si O O O O O O O Si O Si Si Si Si O Si O O O O O Si O O O O Hf O Hf Hf O O O O O O O O O Hf Hf O O O Hf O Hf O O O O Hf O Hf O O O Hf O Hf Hf O O O O Hf Hf Hf O Hf Hf O Hf O O O Hf Hf Hf O O O Hf O Hf O O O O O O O O Hf O O O O O O O O Mg Sr Sr O Mg O Mg Sr O Sr Mg", "tags": "1010011110010111110000110000100011111101010100100001000111101011010101002212212212222111212111222221221121112122122111121111221212211121211112221111111111111111", "positions_angstrom": [[9.924, 7.624, 12.207], [8.64, 5.703, 7.354], [1.986, 9.783, 9.043], [5.654, 4.928, 6.544], [6.681, 10.021, 8.654], [6.163, 1.049, 8.93], [0.1, 6.211, 12.556], [2.244, 9.342, 13.39], [1.235, 4.594, 8.915], [6.353, 4.644, 7.991], [8.553, 8.902, 7.236], [10.426, 3.759, 9.313], [1.719, 0.686, 8.335], [8.514, 2.958, 11.734], [5.014, 6.754, 10.677], [7.626, 1.589, 11.414], [4.886, 1.484, 9.86], [0.497, 2.895, 11.577], [2.967, 1.622, 5.766], [2.766, 3.223, 5.455], [8.082, 9.222, 8.733], [2.188, 3.916, 7.824], [7.14, 7.849, 9.396], [1.915, 2.764, 10.785], [8.873, 7.211, 5.207], [7.969, 4.474, 8.201], [9.904, 9.843, 5.195], [2.728, 4.519, 6.409], [2.918, 0.203, 14.026], [0.227, 0.651, 5.736], [0.451, 7.987, 6.577], [4.494, 1.259, 5.273], [6.1, 1.839, 12.073], [9.317, 9.45, 9.691], [8.22, 4.442, 9.791], [2.87, 8.422, 9.125], [1.643, 1.734, 9.57], [6.005, 7.536, 13.45], [8.563, 2.838, 5.813], [5.068, 4.037, 11.278], [8.208, 5.837, 5.784], [7.424, 1.638, 9.797], [2.876, 1.287, 7.36], [3.214, 2.286, 11.639], [8.455, 3.114, 7.427], [5.592, 3.574, 5.679], [9.796, 5.19, 11.587], [9.53, 8.482, 6.023], [0.432, 0.506, 7.352], [6.58, 5.996, 5.736], [1.726, 0.815, 5.074], [2.135, 7.656, 10.324], [4.114, 5.325, 6.67], [0.811, 6.047, 8.363], [7.326, 1.817, 5.398], [5.655, 8.104, 10.054], [1.725, 6.117, 12.566], [4.335, 10.439, 14.813], [5.185, 8.769, 12.788], [1.43, 6.865, 7.111], [4.813, 2.479, 11.168], [1.761, 5.754, 5.96], [9.589, 3.814, 10.757], [2.19, 4.375, 10.269], [8.563, 4.352, 5.128], [3.564, 8.58, 12.688], [5.712, 1.647, 7.512], [4.438, 8.801, 9.218], [5.797, 2.002, 5.941], [5.909, 9.1, 11.372], [2.737, 7.598, 7.741], [9.898, 2.016, 5.432], [8.211, 3.273, 20.735], [9.684, 10.272, 22.119], [3.775, 9.997, 17.936], [9.686, 3.272, 22.119], [1.847, 8.522, 21.016], [6.532, 8.511, 18.846], [0.48, 5.02, 22.487], [2.96, 6.772, 20.732], [9.81, 1.821, 18.044], [5.681, 6.774, 20.538], [8.539, 1.524, 22.548], [3.288, 5.022, 22.546], [8.209, 6.776, 20.736], [4.494, 1.293, 15.68], [6.079, 3.287, 18.407], [2.647, 8.601, 16.76], [0.48, 8.523, 22.49], [8.792, 7.457, 15.616], [5.68, 10.273, 20.538], [5.616, 10.425, 18.458], [1.047, 9.829, 12.45], [0.308, 6.778, 18.418], [0.434, 3.272, 20.531], [5.728, 1.522, 22.495], [2.962, 3.273, 20.731], [8.54, 8.525, 22.548], [4.434, 3.271, 22.122], [4.6, 1.854, 18.379], [7.097, 1.524, 21.023], [3.287, 1.523, 22.545], [3.663, 5.728, 15.252], [6.82, 10.208, 16.846], [7.099, 5.023, 21.022], [9.214, 7.902, 18.554], [5.61, 6.588, 18.425], [0.372, 10.449, 18.358], [0.431, 10.271, 20.532], [6.934, 5.065, 18.954], [0.432, 6.773, 20.533], [8.54, 5.025, 22.547], [7.986, 8.436, 17.143], [7.095, 8.524, 21.025], [1.849, 5.021, 21.016], [1.732, 1.448, 18.867], [2.99, 5.277, 17.063], [3.022, 1.428, 17.274], [9.652, 5.308, 17.586], [4.431, 10.272, 22.122], [1.42, 8.597, 18.674], [4.698, 4.697, 17.86], [1.557, 5.069, 18.761], [8.955, 5.385, 15.518], [1.848, 1.523, 21.016], [9.685, 6.773, 22.119], [1.61, 10.465, 16.721], [5.729, 5.022, 22.492], [2.169, 3.313, 16.834], [4.432, 6.771, 22.122], [5.683, 3.272, 20.538], [8.236, 1.258, 16.799], [10.348, 5.761, 14.135], [8.368, 1.203, 14.888], [3.287, 8.522, 22.544], [4.24, 9.046, 15.625], [0.479, 1.523, 22.487], [7.053, 1.444, 18.902], [1.473, 6.738, 16.645], [7.048, 2.948, 16.73], [0.255, 3.545, 17.668], [2.959, 10.273, 20.732], [8.208, 10.274, 20.735], [5.727, 8.522, 22.497], [1.836, 8.412, 14.682], [8.424, 0.436, 12.134], [5.502, 10.133, 13.702], [9.968, 3.539, 15.857], [7.249, 5.041, 14.558], [5.672, 6.37, 14.996], [10.306, 1.479, 13.429], [6.393, 2.664, 14.422], [3.759, 7.115, 17.819], [3.14, 6.147, 11.146], [6.479, 6.963, 16.718], [1.883, 6.45, 14.519], [8.294, 8.951, 13.431], [9.37, 10.016, 17.092], [6.887, 5.531, 11.565], [0.325, 8.824, 10.824]]}, "run_times": ["melt and quench of 2 cells with the learned potential PET-MAD, 64 runs (160 atoms): 1,977 to 6,755 s each on 4 vCPUs (AMD EPYC, Intel Xeon).", "r²SCAN relaxation, 128 runs (160 atoms): 87 to 1,146 s each on 16 vCPUs (AMD EPYC, Intel Xeon).", "HSE06 single point, 4 runs (160 atoms): 406 to 487 s each on 16 vCPUs (AMD EPYC)."]}